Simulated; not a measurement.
{"formula": "Na3Cd2IrO6", "space_group": "C2/m", "property": "altermagnetism and spin splitting", "method": {"name": "r²SCAN", "program": "dft", "known_error": "Its classing of a given order agreed with a second analysis for all 137 antiferromagnets in our tests, so it is as sure as the calculated order and structure."}, "notes": ["These values belong to the calculated collinear order, which may well not be the real one, and another order would have others.", "In the calculated order, spins are opposed in all of the Ir–Ir pairs at 5.65 Å and in none at 5.68 Å. The real crystal's pattern can be another.", "The values leave out spin–orbit coupling.", "The remaining notes are on the crystal's structure and ground state.", "Without a U, r²SCAN can turn an insulating oxide or halide with moments into a metal.", "The magnetic orders were compared without spin–orbit coupling, which is strong on Ir, and can change which is lowest.", "r²SCAN can give a metal moments that are too large, or that the real one lacks, and can choose the wrong order."], "caution": "The crystal's structure or ground state is in some doubt; see the notes after the results.", "structure": {"cell": {"a": 5.685, "b": 9.835, "c": 5.648, "beta": 110.46}, "sites": [["Na", "2a", 0, 0, 0], ["Na", "4g", 0, 0.3322, 0], ["Cd", "4h", 0, 0.1685, 0.5], ["Ir", "2d", 0, 0.5, 0.5], ["O", "4i", 0.2833, 0, 0.7046], ["O", "8j", 0.2168, 0.3535, 0.7172]], "relaxed_in": "r²SCAN", "starting_structure": "a measured one from the Crystallography Open Database"}, "values": {"is_altermagnet": false, "largest_spin_moment_within_a_sphere_μB": 0.86}, "ground_state": {"method": "r²SCAN", "program": "dft", "energy_above_hull_meV_per_atom": 17, "magnetic_order": "antiferromagnetic"}, "notes_on_the_results": {"notes": ["It isn't an altermagnet, since a translation takes one spin's atoms to the other's, which makes the two spins' bands the same at every k-point. None of the orders that were searched is one.", "The remaining notes are on the crystal's structure and ground state.", "Spin–orbit coupling takes the ground state's density of states at the Fermi level from 0.08 to 0.14 per eV per atom.", "By the formula's charges, its Ir has four 5d electrons, and in an octahedron spin–orbit coupling usually leaves such an ion with no moment (J = 0). So the real crystal may well have no moments on Ir, and no order of them. In our tests K₂OsBr₆ and Ba₂YIrO₆ kept their moments even with the coupling, though both are really non-magnetic (Warzanowski et al., doi:10.1103/PhysRevB.108.125120, 2023; and Hammerath et al., arXiv:1707.06027, 2017)."]}}